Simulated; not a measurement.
{"subject": "Diffusion of one Cu adatom on Cu(100) with Ni in a quarter of its top layer", "series": ["Adatoms on Cu(100) with Ni in a quarter of its top layer, in which the adatom changes", "Cu adatoms on Cu(100), with a solute in a quarter of its top layer, in which the solute changes"], "substrate": "The cell has Cu₇₆Ni₄ and one adatom, in 10.07 × 10.07 Å at 90°, and is 22.6 Å high. It was cut from the fcc crystal (a = 3.561 Å in r²SCAN+rVV10), with close-packed rows along x, and its lowest 32 atoms are held. The added element's arrangement is a chosen model, p(2×2), and wasn't compared with others, such as mixed, clustered or misfitted ones. The clean slab was relaxed in each semilocal method, also from one random shake, which found nothing lower by over 0.02 eV. No other reconstruction was tried, whatever the real face does.", "method": {"r²SCAN+rVV10": "Plane-wave PAW in the DFT code, with a cutoff of 510 eV (the middle of a smooth one), 3 × 3 k-points centred on Γ, Gaussian smearing of 0.15 eV extrapolated to zero, and a dipole correction. Sites and saddles were run without spin, unless a test of each found a lower magnetic state. Each site and saddle is converged to 0.03 eV/Å on DFT's own forces, and each saddle's DFT curvature along its path is negative or nearly zero, unless a doubt says otherwise. Forces had an SCF tolerance of 1e-6 eV an atom, which is looser than the default. Each energy had the default, and the program's search for lower electronic states.", "PBEsol": "Converged in the same way at its own lattice constant (+0.1%), with a cutoff of 420 eV. Its points began at r²SCAN+rVV10's, and it had no search of its own for other sites or paths.", "RPBE": "Converged in the same way at its own lattice constant (+3.2%), with a cutoff of 420 eV. Its points began at r²SCAN+rVV10's, and it had no search of its own for other sites or paths.", "search": "The learned potential PET-OMat-S v1.0.0 and then PET-MAD-S v1.6.0, corrected to this case's 19 r²SCAN+rVV10 points, proposed the structures. From 9 unlike places it found 1 site and traced 2 paths between sites, and 4 exchanges with one surface atom, of which DFT followed the lowest if it came within about 0.6 eV of the hops. Every energy here is DFT's, but which sites a saddle joins, and the stability of each point in other directions, rest on that corrected potential.", "left_out": "The energies have no zero-point or thermal part, and no spin–orbit coupling. The cell is neutral, and the surface has no defects but those named."}, "known_errors": ["No measurement on a strained, capped, alloyed or partly covered metal was compared. Against 87 measured barriers on flat faces, mostly of metals, r²SCAN+rVV10's median error is 26% (0.08 eV), more often too high than too low, which misses our mark of 20%. Between cases that share an adatom or a substrate and differ by over 0.1 eV, it has the right order in 169 of 186 pairs, with a mean error of 47% of the mean difference. The measurements have errors too, and those of different laboratories sometimes differ severalfold. On the 67 that all three have, the median errors are 25% in r²SCAN+rVV10, 26% in PBEsol and 19% in RPBE.", "Against 26 measured adsorption energies of metal atoms, nearly all on metals, r²SCAN+rVV10's median error is 26% (0.53 eV; always guessing the measured median gives 15%), and it binds too strongly in 21. That misses our mark of 10%.", "A harder search from other starts, begun on another potential, was made for 24 random cases of this sort. It changed none of 31 barriers by over 0.03 eV, and 2 more had a value in only one of the searches. Rearranged structures are only met by chance, and it met one over 0.1 eV below the usual search's lowest in 1 of those cases. In one its lowest site was 1.6 eV (20%) higher.", "In 15 random cases on flat metals, two more layers with a finer k-mesh and more vacuum changed barriers by a mean of 0.01 eV (2% of their mean size) and at most 0.03 eV, and adsorption energies by a mean of 0.04 eV (1% or less of their mean size) and at most 0.14 eV. In 1 case the larger cell gave no barrier. In one more the two cells' lowest sites were unlike structures, 2.8 eV apart.", "In 11 random cases on flat metals, a wider cell changed barriers by a mean of 0.01 eV (3% of their mean size) and at most 0.07 eV, and adsorption energies by a mean of 0.04 eV (1% of their mean size) and at most 0.11 eV. In one more the two cells' lowest sites were unlike structures, 1.1 eV apart."], "meanings": "An adsorption energy is from the clean slab and the free atom, and is negative where the atom binds. A barrier for hopping is the highest saddle on the lowest route that was found from the adatom's lowest site to a copy of it, less that site's energy. A structure counts as rearranged, and not as a site, if an atom of the slab has left its place, or if the adatom lies over 2 Å below where it would touch the slab from above (by covalent radii). In an exchange the adatom takes a surface atom's place, and that atom becomes the adatom. Its barrier also counts from the lowest site.", "energies_eV": {"barrier for hopping, in the easiest direction": {"r²SCAN+rVV10": 0.733, "PBEsol": 0.739, "RPBE": 0.621}, "barrier for exchange with a surface atom": {"r²SCAN+rVV10": 0.872, "PBEsol": 0.872, "RPBE": 0.746}, "adsorption energy": {"r²SCAN+rVV10": -3.557, "PBEsol": -3.502, "RPBE": -2.628}}, "agreement_between_methods": ["The barrier for hopping spans 0.118 eV among these 3 methods, or 17% of their mean size.", "The adsorption energy spans 0.929 eV among these 3 methods, or 29% of their mean size.", "Of the easiest hop and exchange, the easiest hop is lower in r²SCAN+rVV10, PBEsol and RPBE.", "They agree on the sign of each energy that more than one of them gives."], "rates_per_second": {"about": "At 25, 100, 250 and 400 °C, for crossing one copy of that saddle from the site that its barrier counts from, by transition-state theory with no tunnelling or recrossing. Every method takes r²SCAN+rVV10's prefactors, which treat the adatom alone, on a held slab, as a quantum harmonic oscillator. The prefactors haven't been checked against measurements, and an error of 0.1 eV in a barrier changes a rate 49-fold at 25 °C and 5.6-fold at 400 °C.", "hopping, in the easiest direction": {"prefactor": "3.9e12, 3.8e12, 3.8e12, 3.8e12 (from vibrations of 3.8, 4.0 and 5.2 THz at the site, and 3.7 and 5.7 THz across the saddle)", "r²SCAN+rVV10": "1.6e0, 4.8e2, 3.3e5, 1.2e7", "PBEsol": "1.2e0, 4.0e2, 2.9e5, 1.1e7", "RPBE": "1.2e2, 1.6e4, 4.0e6, 8.6e7", "fastest_over_slowest": "99, 39, 14, 7.6"}, "exchange with a surface atom": {"prefactor": "3.9e12, 3.8e12, 3.8e12, 3.8e12 (assumed to be that for hopping in the easiest direction, so these rates may be tenfold off or more)", "r²SCAN+rVV10": "7.0e-3, 6.4e0, 1.5e4, 1.1e6", "PBEsol": "7.0e-3, 6.4e0, 1.5e4, 1.1e6", "RPBE": "9.5e-1, 3.2e2, 2.5e5, 9.9e6", "fastest_over_slowest": "1.3e2, 50, 16, 8.8"}}, "routes_in_r²SCAN+rVV10": {"barrier for hopping, in the easiest direction": "Routes of this height span the whole plane. On the corrected potential one of them has 2 moves, of 2.6 and 2.4 Å, and advances by (-5.0, 0.0) Å.", "barrier for exchange with a surface atom": "On the corrected potential the Cu atom that is pushed out ends 3.7 Å from where the adatom was."}, "sites_and_saddles_in_r²SCAN+rVV10": {"lowest site": {"place": "a fourfold hollow", "nearest_neighbours_A": "1 Ni at 2.34, 2 Cu at 2.38, 1 Cu at 2.40", "height_over_the_clean_slab's_outermost_atom_A": 1.53, "most_displaced_atom_of_the_slab": "Cu, by 0.06 Å", "adatom's_Bader_charge_e": -0.01, "adatom's_Hirshfeld_moment_muB": 0.0, "change_in_the_work_function_eV": -0.16, "atoms_around_the_adatom_A": "Cu 0.00 0.00 0.00; Ni -1.21 -1.21 -1.60; Cu 1.36 -1.24 -1.51; Cu -1.24 1.36 -1.51; Cu 1.33 1.33 -1.49; Cu 0.06 0.06 -3.26; Cu 0.06 -2.46 -3.27; Cu -2.47 0.06 -3.27; Cu 2.58 0.05 -3.26; Cu 0.05 2.58 -3.26; Cu -1.20 -3.71 -1.54; Cu -3.71 -1.20 -1.54"}, "saddle of the hop": {"energy_over_the_lowest_site_eV": 0.733, "place": "a bridge", "nearest_neighbours_A": "1 Cu at 2.27, 1 Cu at 2.29", "height_over_the_clean_slab's_outermost_atom_A": 1.8, "most_displaced_atom_of_the_slab": "Cu, by 0.09 Å", "adatom's_Bader_charge_e": 0.03, "adatom's_Hirshfeld_moment_muB": 0.0, "change_in_the_work_function_eV": -0.27, "adatom's_rough_share_of_the_motion_along_the_path": 0.94, "atoms_around_the_adatom_A": "Cu 0.00 0.00 0.00; Cu 0.00 -1.29 -1.87; Cu 0.00 1.34 -1.85; Cu 2.49 1.29 -1.76; Cu -2.49 1.29 -1.76; Ni -2.48 -1.21 -1.84; Ni 2.48 -1.21 -1.84; Cu -1.27 0.03 -3.56; Cu 1.27 0.03 -3.56; Cu 0.00 -3.76 -1.81"}, "saddle of the exchange": {"energy_over_the_lowest_site_eV": 0.872, "nearest_neighbours_A": "2 Cu at 2.27, 1 Cu at 2.30, 1 Ni at 2.49, 1 Cu at 2.56", "height_over_the_clean_slab's_outermost_atom_A": 0.86, "most_displaced_atom_of_the_slab": "Cu, by 1.44 Å, with its neighbours 2 Cu at 2.27, 1 Cu at 2.30, 1 Ni at 2.49, 1 Cu at 2.56 Å", "adatom's_Bader_charge_e": -0.04, "adatom's_Hirshfeld_moment_muB": 0.0, "change_in_the_work_function_eV": 0.06, "adatom's_rough_share_of_the_motion_along_the_path": 0.46, "atoms_around_the_adatom_A": "Cu 0.00 0.00 0.00; Cu 1.87 -0.96 -0.87; Cu -0.96 1.87 -0.87; Cu -1.63 -1.63 0.00; Ni 1.65 1.65 -0.89; Cu 0.39 0.39 -2.50; Cu 0.47 -2.09 -2.56; Cu -2.09 0.47 -2.56; Cu -0.67 -3.49 -0.87; Cu -3.49 -0.67 -0.87; Cu -2.02 -2.02 -2.50; Cu 2.93 0.43 -2.61; Cu 0.43 2.93 -2.61; Ni 1.78 -3.40 -0.96; Ni -3.40 1.78 -0.96"}}, "clean_surface": {"work_function_eV": {"r²SCAN+rVV10": 4.73, "PBEsol": 4.77, "RPBE": 4.43}, "top_layer's_d_band_centre_from_the_Fermi_level_eV": {"r²SCAN+rVV10": {"Cu": -2.42, "Ni": -1.01}}}, "free_atom": {"moment_muB": {"r²SCAN+rVV10": 1.0, "PBEsol": 1.0, "RPBE": 1.0}}, "run_times": ["r²SCAN+rVV10 relaxation of a bulk metal in the DFT code (1 atoms): 8 s on 8 vCPUs (AMD EPYC).", "r²SCAN+rVV10 relaxation of a clean slab (80 atoms): 685 s on 16 vCPUs (AMD EPYC).", "search for sites and paths on the learned potential PET-OMat-S v1.0.0 (81 atoms): 240 s on 8 vCPUs (AMD EPYC).", "r²SCAN+rVV10 single points that steer the search in the DFT code, 4 runs (81 atoms): 78 to 298 s each on 16 vCPUs (AMD EPYC).", "search for sites and paths on the learned potential PET-MAD-S v1.6.0, corrected to the DFT points so far, 2 runs (81 atoms): 421 to 521 s each on 8 vCPUs (AMD EPYC).", "r²SCAN+rVV10 points that settle a minimum, and its search for lower states, in the DFT code (81 atoms): 646 s on 16 vCPUs (AMD EPYC).", "r²SCAN+rVV10 points that settle a saddle, and its search for lower states, in the DFT code, 2 runs (81 atoms): 758 to 1,118 s each on 16 vCPUs (AMD EPYC).", "r²SCAN+rVV10 single point of a clean slab, with the search for lower states, in the DFT code (80 atoms): 947 s on 16 vCPUs (AMD EPYC).", "r²SCAN+rVV10 states of a free atom in the DFT code (1 atoms): 30 s on 8 vCPUs (AMD EPYC).", "r²SCAN+rVV10 single points for the adatom's vibrations in the DFT code, 2 runs (81 atoms): 269 to 292 s each on 16 vCPUs (AMD EPYC).", "PBEsol relaxation of a bulk metal in the DFT code (1 atoms): 7 s on 8 vCPUs (AMD EPYC).", "PBEsol relaxation of a clean slab, 2 runs (80 atoms): 30 to 460 s each on 16 vCPUs (AMD EPYC).", "PBEsol single point of a clean slab, with the search for lower states, in the DFT code (80 atoms): 374 s on 16 vCPUs (AMD EPYC).", "PBEsol states of a free atom in the DFT code (1 atoms): 11 s on 8 vCPUs (AMD EPYC).", "PBEsol points that settle a minimum, and its search for lower states, in the DFT code (81 atoms): 339 s on 16 vCPUs (AMD EPYC).", "PBEsol points that settle a saddle, and its search for lower states, in the DFT code, 2 runs (81 atoms): 345 to 367 s each on 16 vCPUs (AMD EPYC).", "RPBE relaxation of a bulk metal in the DFT code (1 atoms): 6 s on 8 vCPUs (AMD EPYC).", "RPBE relaxation of a clean slab, 2 runs (80 atoms): 40 to 289 s each on 16 vCPUs (AMD EPYC).", "RPBE single point of a clean slab, with the search for lower states, in the DFT code (80 atoms): 392 s on 16 vCPUs (AMD EPYC).", "RPBE states of a free atom in the DFT code (1 atoms): 11 s on 8 vCPUs (AMD EPYC).", "RPBE points that settle a minimum, and its search for lower states, in the DFT code (81 atoms): 344 s on 16 vCPUs (AMD EPYC).", "RPBE points that settle a saddle, and its search for lower states, in the DFT code, 2 runs (81 atoms): 383 to 489 s each on 16 vCPUs (AMD EPYC)."]}